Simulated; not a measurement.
{"material": "amorphous Zn₇₃Sn₂₂In₅ oxide", "nominal_atomic_percent": {"In": 2.23, "O": 55.46, "Sn": 9.8, "Zn": 32.52}, "how_its_cells_were_made": "The learned potential PET-MAD-S 1.6 cooled 6 melts of about 101 atoms (starting temperature 3300 to 3500 K) at 75 to 230 K/ps, with its pressure corrected to DFT's, to 45% of their starting temperature, and then to 300 K in a few ps. VASP, in r²SCAN+rVV10 without spin, then relaxed each glass's atoms and volume at 0 K. Springs kept the hot anions from pairing. So fast a quench leaves more disorder than a real glass has, and the composition may really crystallise or unmix.", "cell": "Number 6 of 6. One cell's values scatter about the glass's.", "atoms_in_the_cell": {"In": 4, "O": 56, "Sn": 9, "Zn": 32}, "structure": {"method": "A learned potential's quench, last relaxed in r²SCAN+rVV10 by our DFT code.", "cubic_cell_side_angstrom": 10.789, "positions_angstrom": {"In": [[7.72, 4.32, 5.26], [8.75, 5.28, 2.32], [6.35, 5.13, 10.61], [5.28, 10.36, 1.93]], "O": [[2.3, 2.67, 9.54], [4.04, 6.02, 5.14], [7.87, 9.19, 9.08], [5.88, 9.64, 0.06], [6.38, 4.87, 8.53], [3.45, 4.98, 7.75], [3.98, 2.97, 3.84], [0.18, 9.85, 3.09], [10.53, 5.03, 0.92], [7.84, 7.29, 1.77], [1.77, 7.04, 6.85], [5.81, 3.81, 6.06], [0.11, 9.9, 6.43], [9.1, 3.66, 3.72], [4.73, 7.39, 7.79], [6.87, 0.43, 2.92], [10.52, 2.96, 9.79], [3.13, 1.41, 6.27], [1.65, 4.94, 3.35], [8.07, 10.64, 6.95], [7.13, 6.11, 6.42], [9.13, 7.65, 6.86], [2.45, 7.64, 2.45], [0.02, 1.88, 7.19], [5.14, 2.06, 8.49], [0.11, 8.08, 8.86], [1.57, 10.47, 0.85], [7.72, 4.08, 0.96], [7.47, 5.88, 3.91], [8.11, 6.56, 10.02], [8.4, 3.29, 6.96], [4.43, 1.16, 0.82], [0.7, 1.68, 4.1], [2.24, 10.69, 9.04], [10.31, 10.58, 9.42], [6.17, 8.66, 5.1], [4.84, 3.77, 10.72], [5.08, 10.08, 8.14], [4.92, 8.31, 2.46], [1.76, 2.41, 1.45], [10.17, 6.76, 3.15], [9.52, 1.6, 1.39], [5.48, 7.06, 10.62], [8.66, 9.56, 0.97], [7.55, 1.51, 9.87], [4.79, 5.68, 2.18], [2.28, 5.56, 0.49], [2.93, 8.02, 10.14], [10.0, 5.43, 8.45], [8.59, 9.01, 4.19], [8.75, 1.0, 4.69], [0.85, 4.14, 5.97], [3.45, 0.01, 3.04], [5.59, 0.6, 5.51], [3.32, 9.07, 5.47], [0.14, 7.83, 0.77]], "Sn": [[7.19, 10.44, 4.8], [5.23, 5.62, 6.9], [1.24, 3.76, 0.1], [9.48, 9.38, 7.85], [3.84, 7.0, 1.03], [0.99, 6.29, 2.03], [9.51, 8.57, 2.46], [7.37, 8.28, 0.02], [1.1, 9.25, 10.14]], "Zn": [[6.81, 0.06, 8.6], [7.88, 7.51, 5.27], [10.37, 3.72, 7.7], [2.04, 9.58, 2.55], [5.05, 8.94, 6.61], [0.73, 1.31, 8.86], [2.31, 5.35, 5.92], [3.47, 1.99, 2.37], [1.65, 8.89, 6.28], [8.94, 0.35, 10.74], [0.46, 1.09, 2.17], [4.74, 2.37, 5.46], [6.22, 6.89, 2.89], [3.78, 0.7, 7.95], [10.09, 6.51, 10.16], [5.74, 2.05, 10.5], [9.04, 1.5, 6.56], [10.76, 6.71, 7.26], [6.67, 3.02, 7.85], [3.95, 3.61, 9.02], [0.31, 3.66, 4.07], [4.73, 8.75, 9.47], [4.06, 7.8, 4.21], [8.42, 1.79, 2.94], [3.73, 0.11, 4.92], [2.75, 1.02, 10.69], [8.88, 2.94, 10.77], [10.5, 0.02, 4.74], [2.93, 6.83, 8.43], [8.09, 6.11, 8.1], [3.68, 4.77, 3.48], [1.46, 2.19, 5.9]]}}, "density": {"method": "The volume that VASP's r²SCAN+rVV10 gave after the learned potential's quench.", "known_error": "It was 4% from the measured density (root mean square) in 45 oxide glasses and dense films.", "g_per_cm3": 5.97}, "thermal_conductivity": {"method": "Calculated by the harmonic theory of Allen and Feldman, in r²SCAN+rVV10 without spin, by our plane-wave PAW DFT code. That relaxed the cell's atoms again at its volume, to 0.003 eV/Å, and found its force constants by perturbation theory, at 500 eV and Γ. They were interpolated to 4×4×4 wavevectors, with the long-ranged forces of the Born charges. A mode's diffusivity sums its couplings to the others by the heat flux, and we gave that sum's delta function a Gaussian's standard deviation of 0.95 meV, which is four spacings of the lower half of the modes. The modes have Bose–Einstein statistics, and the structure is frozen at every temperature. Anharmonicity, the long free paths of sound waves, any electrons' heat and a film's interfaces are left out.", "known_error": "It usually reads low, and it failed its check on films. For about 55 bulk oxide glasses at room temperature, it gave a median 0.8 of the measured value, and 0.65 to 1.1 for eight in ten. About a quarter of those were measured as diffusivities, which we multiplied by our own heat capacities. For 19 oxide and nitride films the median was 0.8 too, but that range was 0.5 to 1.6, and it predicted the changes between one laboratory's films no better than assuming none. In–Zn and In–Ga–Zn oxides read 0.45 to 0.75, and no oxide of Hf or Zr could be checked. Other temperatures are nearly unchecked, and the cold values can be much lower still, as Si₃N₄'s was at 100 K.", "at_300_k_w_per_m_k": 0.797, "along_x_y_and_z_at_300_k_w_per_m_k": [0.803, 0.832, 0.754], "by_temperature_w_per_m_k": {"100 K": 0.458, "150 K": 0.595, "200 K": 0.689, "250 K": 0.753, "300 K": 0.797, "400 K": 0.849, "500 K": 0.877, "600 K": 0.894}}, "dielectric_response": {"method": "Perturbation theory in r²SCAN+rVV10 by our DFT code, on a shifted 2×2×2 mesh, with the ions' part from the harmonic modes at Γ. One soft mode can dominate that part in a cell.", "known_error": "These weren't themselves checked against measurements. In 356 oxide cells both constants were a median 2% above those of a method in VASP, whose static constant erred by about 25% against measured oxides. That one was 1.6 to 1.8 times too high for five of nine films with much La or Zr, and only 0.4 to 0.6 of the four highest measured constants, those of Nb₂O₅, SrTa₂O₆, LaLuO₃ and a bismuth borate.", "electronic_dielectric_constant": 4.36, "static_dielectric_constant": 16.2, "mean_born_charges_e": {"In": 3.15, "O": -2.07, "Sn": 3.92, "Zn": 2.13}}, "notes_on_the_results": {"remarks": ["3 of the 6 melts showed Bragg peaks at first, and ended amorphous only when cooled again, faster."]}, "run_times": ["r²SCAN+rVV10 relaxation, perturbation theory with a field and Allen–Feldman sums in our DFT code (101 atoms): 684 s on 16 vCPUs (AMD EPYC)."]}